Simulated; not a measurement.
{"formula": "C17H13NO4", "space_group": "P2_1", "property": "refractive index and optical absorption", "method": {"name": "r²SCAN+rVV10 by independent particles, moved to HSE06's gap, without excitons, local fields, phonons or spin–orbit coupling", "program": "dft", "known_error": "In our tests on three crystals of molecules or rare-gas atoms the refractive index was 6 to 9% too high, partly because their relaxed cells are denser than the measured ones."}, "notes": ["Local fields, which are strong in a molecule or a molecular ion, would lower the index most along its bonds, and can halve the birefringence, though they hardly changed a carbonate's.", "The onsets rest on HSE06's gap, which is too narrow in such crystals, and leave out excitons, which lower a real edge and so take back much of that error, or reverse it. In our two tests, that gap lay 0.3 and 0.4 eV above the measured edge of absorption.", "Coordinates of k are in the reciprocal axes of the conventional cell.", "The remaining notes are on the crystal's structure and ground state.", "In a crystal of molecules, the gap in r²SCAN+rVV10 was typically 35 to 45% narrower than by G₀W₀ in our tests."], "values": {"refractive_index_at_long_wavelengths": 1.87, "electronic_permittivity": 3.5, "refractive_index_at_589_nm": 1.96, "refractive_index_at_589_nm_by_polarisation": {"along b": 1.71, "nearly perpendicular to the bc plane": 1.93, "at 4° from c": 2.22}, "birefringence_at_long_wavelengths": 0.417, "birefringence_at_589_nm": 0.511, "abbe_number": 11, "onset_of_direct_absorption_at_1_per_μm_eV": 3.59, "onset_above_band_gap_eV": 0.05, "onset_of_direct_absorption_at_10_per_μm_eV": 3.59, "direct_absorption_at_589_nm_per_μm": 0, "efficiency_of_an_ideal_solar_cell_0.5_μm_thick_by_direct_absorption_percent": 0.9}, "structure": {"cell": {"a": 5.729, "b": 7.771, "c": 14.773, "beta": 93.73}, "sites": [["C", "2a", 0.0329, 0, 0.108], ["C", "2a", 0.0358, 0.0113, 0.0147], ["C", "2a", 0.0462, 0.4709, 0.3114], ["C", "2a", 0.0524, 0.9917, 0.3118], ["C", "2a", 0.075, 0.9914, 0.4054], ["C", "2a", 0.2122, 0.0763, 0.1636], ["C", "2a", 0.2163, 0.0962, 0.973], ["C", "2a", 0.2214, 0.0724, 0.2615], ["C", "2a", 0.2465, 0.5667, 0.3571], ["C", "2a", 0.2647, 0.072, 0.4526], ["C", "2a", 0.3961, 0.1702, 0.0256], ["C", "2a", 0.395, 0.1618, 0.1208], ["C", "2a", 0.4153, 0.6588, 0.3212], ["C", "2a", 0.4109, 0.1536, 0.3103], ["C", "2a", 0.4323, 0.1541, 0.4054], ["C", "2a", 0.4246, 0.7409, 0.8248], ["C", "2a", 0.4616, 0.6951, 0.225], ["H", "2a", 0.0533, 0.4252, 0.5564], ["H", "2a", 0.0947, 0.4262, 0.7227], ["H", "2a", 0.1054, 0.4531, 0.0271], ["H", "2a", 0.1082, 0.4313, 0.8625], ["H", "2a", 0.2132, 0.1057, 0.8998], ["H", "2a", 0.1985, 0.547, 0.1862], ["H", "2a", 0.2462, 0.5618, 0.4305], ["H", "2a", 0.277, 0.067, 0.5259], ["H", "2a", 0.2821, 0.8101, 0.8531], ["H", "2a", 0.2843, 0.8032, 0.6971], ["H", "2a", 0.4193, 0.7194, 0.5605], ["H", "2a", 0.4624, 0.7355, 1.0056], ["H", "2a", 0.5409, 0.7243, 0.3674], ["O", "2a", 0.0269, 0.4557, 0.2256], ["O", "2a", 0.0973, 0.9078, 0.6371], ["O", "2a", 0.333, 0.6222, 0.1595], ["O", "2a", 0.3786, 0.2935, 0.7905], ["N", "2a", 0.4205, 0.7362, 0.7361]], "relaxed_in": "r²SCAN+rVV10", "starting_structure": "a measured one from the Crystallography Open Database"}, "ground_state": {"method": "r²SCAN+rVV10", "program": "dft", "energy_above_hull_meV_per_atom": 190, "magnetic_order": "none"}, "notes_on_the_results": {"notes": ["Every transition is moved up by 0.66 eV, which makes the least direct gap 3.59 eV, as in HSE06. The band gap in HSE06 is 3.54 eV, and without phonons nothing is absorbed between the two.", "The transition across r²SCAN+rVV10's least direct gap, at a point near k = (0.01, 0.35, 0.39), is weak: its Kane energy 2|p|²/m is 0.74 eV, as a mean over polarisations. Several states lie at each end, and the Kane energy is summed over those at one end. The first transition at that point whose mean Kane energy is 1 eV or more lies 0.25 eV higher. But absorption is strong just above that gap, so the transition across the least direct gap doesn't describe the edge.", "Up to 11 eV, the mean ε₂, smoothed by 0.1 eV, has 6 peaks, of which the lowest in energy and the most prominent are 4.2 at 3.9 eV, 5.7 at 4.9 eV, 1.7 at 7.2 eV and 1.4 at 8.6 eV.", "The remaining notes are on the crystal's structure and ground state.", "Its volume ends 5% smaller than in the measured structure from which it began. The calculation leaves out thermal and zero-point expansion."]}, "run_times": {"this_property": ["HSE06 single point with band energies (70 atoms, 16 k-points, bands at 7 k-points): 64 s on 32 vCPUs (Intel Xeon).", "r²SCAN+rVV10 single point with independent-particle optics (70 atoms, 30 k-points, 273 bands, k·p interpolation between the k-points): 98 s on 16 vCPUs (AMD EPYC).", "r²SCAN+rVV10 single point with independent-particle optics (70 atoms, 30 k-points, 1 k-point for the optics, 96 empty bands): 52 s on 16 vCPUs (AMD EPYC).", "Together these used 74 vCPU-minutes."]}}